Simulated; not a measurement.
{"formula": "Mg30MnVO32", "space_group": "P4/mmm", "property": "orbital make-up of the electronic states", "method": {"name": "r²SCAN+U (U = 1.7 eV on Mn and 1 eV on V), with Löwdin's projections of the states", "program": "our DFT code", "known_error": "In our tests on eleven compounds of Cr to Ni, VASP's U, which acts on other orbitals than our DFT code's, gave the d states 1 to 9 points more of the valence edge, in one made the lowest empty state another band's, and moved the d states' centre up by up to 0.4 eV and the anion's p down by up to 0.6 in the five where those were compared, while another choice of orbitals often changes a share by 10 to 60% of itself."}, "notes": ["Our DFT code projects the states on free atoms' orbitals, made orthogonal by Löwdin's method, and our own script averages over energy, so counts and shares are approximate.", "A shell's centre is the mean energy of the middle 80% of its filled states, over all its element's atoms, and its marks are the means around their 10% and 90% points. Its count includes its share of the bonds, so a formally empty shell has one too.", "What a shell has below the lowest energy that is counted, as in the 2s bands of N, O and F, is left out, so its count can be short.", "Energies are from the valence-band top, and states are counted down to −12 eV. A shell may have gaps between its marks, so its centre is a mean and needn't be a level. Weight in a distant band can pull a mark far out, and the centre too.", "The U lowers the filled states of the shell that it acts on and raises the empty ones, so these figures depend on its size.", "The shares of the highest filled and the lowest empty state are means over any states that are degenerate with them. Those within 0.3 eV can differ, since a flatter band nearby can outweigh that state.", "The remaining notes are on the crystal's structure and ground state.", "In our tests on oxides, the gap in r²SCAN with a U missed measured ones by 0.5 eV on average, and was about as often too wide as too narrow.", "r²SCAN+U can choose the wrong magnetic order, or give one to a crystal that really has none."], "caution": "Some of these results are doubtful; see the notes after them.", "values": {"filled_shells": {"Mn 3d": {"electrons_per_atom": 5.2, "centre_eV": -3.63, "lower_mark_eV": -6.5, "upper_mark_eV": -1.2}, "V 3d": {"electrons_per_atom": 3.6, "centre_eV": -1.07, "lower_mark_eV": -5.8, "upper_mark_eV": 0.0}, "O 2p": {"electrons_per_atom": 5.5, "centre_eV": -4.87, "lower_mark_eV": -6.8, "upper_mark_eV": -3.6}}, "shares_within_0.3_eV_of_the_valence_band_top_percent": {"V 3d": 86, "O 2p": 12, "the rest": 2}, "shares_within_0.3_eV_of_the_conduction_band_bottom_percent": {"O 2p": 3, "the rest": 97}, "shares_of_the_highest_filled_state_percent": {"V 3d": 86, "O 2p": 13, "the rest": 2}, "shares_of_the_lowest_empty_state_percent": {"the rest": 100}, "other_spins_edge_below_the_valence_band_top_eV": 1.15, "other_spins_edge_above_the_conduction_band_bottom_eV": 0.04, "top_and_bottom_have_opposite_spins": true}, "structure": {"cell": {"a": 8.437, "c": 8.437}, "sites": [["Mg", "1a", 0, 0, 0], ["Mg", "1c", 0.5, 0.5, 0], ["Mg", "2e", 0, 0.5, 0.5], ["Mg", "2f", 0, 0.5, 0], ["Mg", "4j", 0.2501, 0.2501, 0], ["Mg", "4k", 0.2505, 0.2505, 0.5], ["Mg", "8s", 0.251, 0, 0.249], ["Mg", "8t", 0.2496, 0.5, 0.2495], ["Mn", "1b", 0, 0, 0.5], ["V", "1d", 0.5, 0.5, 0.5], ["O", "2g", 0, 0, 0.2433], ["O", "2h", 0.5, 0.5, 0.2454], ["O", "4i", 0, 0.5, 0.2486], ["O", "4l", 0.2507, 0, 0], ["O", "4m", 0.2561, 0, 0.5], ["O", "4n", 0.2498, 0.5, 0], ["O", "4o", 0.2462, 0.5, 0.5], ["O", "8r", 0.25, 0.25, 0.2503]], "relaxed_in": "r²SCAN+U (U = 1.7 eV on Mn and 1 eV on V)", "starting_structure": "a calculated one from the Materials Project"}, "ground_state": {"method": "r²SCAN+U", "program": "our DFT code", "energy_above_hull_meV_per_atom": 10, "magnetic_order": "ferrimagnetic", "kind_of_order_is_decided_in_this_method": false}, "notes_on_the_results": {"notes": ["The rest of the states lies in shells that aren't named, such as most elements' outer s, or in no orbital, as between the atoms. At the conduction-band bottom it is so large that the named shells are a poor description. Most metals' empty p shells aren't projected on, so their neighbours' counts and shares take in part of that weight.", "The remaining notes are on the crystal's structure and ground state.", "The lowest calculated mixture of competing phases rests on the fitted energy of Mn, with which that metal's compounds are usually off by 0.1 eV for each of its atoms, and seldom by over 0.3. Alloys and other metal-rich compounds of Mn are left out in r²SCAN+U, and one of them might lower the mixture.", "The magnetic order is undecided, since the lowest states are too close to rank with confidence."]}, "run_times": {"this_property": ["Our DFT code, r²SCAN+U single point with density of states (64 atoms, 3×3×3 k-mesh, 7×7×7 k-mesh for the density of states, spin-polarised): 2.6 min on 16 vCPUs (AMD EPYC)."]}}